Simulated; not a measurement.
{"formula": "VPt12Al3", "space_group": "P4/mmm", "property": "magnetic moments under pressure", "method": {"name": "r²SCAN, from cells of slightly less and more volume with the shape and atoms relaxed, at 0 K", "program": "dft", "known_error": "In our tests of r²SCAN on three strongly magnetic metals, the net moment's fall with pressure was within 12% of the measured one in two of them, but three times too small in YFe₂, and in 29 crystals whose d ln m/d ln V was 1 or more, another meta-GGA found no magnetic order in half, and typically differed by a factor of two in the rest."}, "notes": ["The values leave out spin–orbit coupling.", "The remaining notes are on the crystal's structure and ground state.", "r²SCAN can give a metal moments that are too large, or that the real one lacks, and can choose the wrong order."], "caution": "The crystal's structure or ground state is in some doubt; see the notes after the results.", "values": {"log_moment_slope_with_log_volume": 2.22, "hydrostatic_bulk_modulus_GPa": 250}, "structure": {"cell": {"a": 3.891, "c": 15.557}, "sites": [["V", "1a", 0, 0, 0], ["Pt", "1c", 0.5, 0.5, 0], ["Pt", "1d", 0.5, 0.5, 0.5], ["Pt", "2h", 0.5, 0.5, 0.2492], ["Pt", "4i", 0, 0.5, 0.1236], ["Pt", "4i", 0, 0.5, 0.375], ["Al", "1b", 0, 0, 0.5], ["Al", "2g", 0, 0, 0.2538]], "relaxed_in": "r²SCAN", "starting_structure": "a calculated one from the Alexandria database"}, "ground_state": {"method": "r²SCAN", "program": "dft", "energy_above_hull_meV_per_atom": 3, "magnetic_order": "antiferromagnetic", "kind_of_order_is_decided_in_this_method": false}, "notes_on_the_results": {"notes": ["With 2% less and more volume (steps of 0.02 in ln V), and the shape and atoms relaxed, in the same magnetic order, the pressure changes by +5.25 and −4.73 GPa, which is a bulk modulus of 250 GPa. Each 1% of volume changes a by 0.34% and c by 0.32%.", "The integral of the spin density's size, which is 0.12 μB per atom, changes by −4.18% when squeezed and by +4.68% when stretched, so d ln m/d ln V is 2.22.", "The remaining notes are on the crystal's structure and ground state.", "The magnetic order is undecided, since the lowest states are too close to rank with confidence."]}, "run_times": {"this_property": ["r²SCAN relaxation in a fixed cell, 5 runs (32 atoms, 196 k-points, spin-polarised): from 66 s (2 steps) to 3.0 min (4 steps) on 16 vCPUs (Intel Xeon), summing to 10 min."]}}